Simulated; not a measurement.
{"formula": "MgZrRhGa", "space_group": "F-43m", "property": "optical response and colour of a metal", "method": {"name": "r²SCAN", "program": "dft", "known_error": "In our tests on 21 metals, its reflectance near 633 nm missed the measured one by 4 percentage points in the median, but by 19 to 28 in copper, TiN and AuAl₂, and in an earlier test by 38 in VN."}, "notes": ["The spectrum is that of independent particles, without local fields or spin–orbit coupling. The free electrons' damping isn't calculated, but taken as 0.1 eV. The transitions between bands are smeared by 0.1 eV, and their lifetimes, which would smooth peaks and dips, are left out.", "A reflectance is a flat surface's at normal incidence, and the colour is that of its mirror reflection in daylight. They and ε are means over polarisations. The film is free-standing and has that mean ε, and the sunlight is AM1.5G. The sphere is far smaller than the wavelength, and a value for a range is a mean over photon energy. The dip is the lowest clear local minimum from 390 to 750 nm, and its place is only rough.", "The lowest plasmon is taken as the first energy at which ε₁ rises through zero with an ε₂ under 2, or under 5 if that zero is sharp. The strongest peak of energy loss can lie far higher. Over 8 eV ε₁ often grazes zero, so the plasmon can be many eV wide, and another zero could have counted. Its energy hasn't been tested against measurement."], "values": {"unscreened_plasma_energy_of_free_electrons_eV": 3.78, "lowest_plasmon_eV": 13.92, "interband_onset_eV": null, "reflectance_percent": {"450 nm": 42, "550 nm": 46, "633 nm": 48, "650 nm": 49}, "permittivity_at_633_nm": {"ε1": 2.0, "ε2": 16}, "dip_in_reflectance": {"wavelength_nm": 400, "reflectance_percent": 42}, "interband_ε2": {"0.5 eV": 32, "0.75 eV": 31, "1 eV": 63, "1.25 eV": 37, "1.5 eV": 21, "2 eV": 16, "3 eV": 14, "5 eV": 8.0}, "colour_CIELAB": {"L*": 74, "a*": -1, "b*": 3, "C*": 3}, "sunlight_absorbed_by_an_opaque_piece_percent": 44, "daylight_through_a_10_nm_film_percent": 28, "absorption_of_a_small_sphere_in_water_um2_per_um3": {"400 to 700 nm": 14, "700 to 1350 nm": 5.4}, "mean_interband_ε2_from_800_to_2500_nm": 39}, "structure": {"cell": {"a": 6.478}, "sites": [["Mg", "4a", 0, 0, 0], ["Zr", "4b", 0.5, 0.5, 0.5], ["Rh", "4c", 0.25, 0.25, 0.25], ["Ga", "4d", 0.75, 0.75, 0.75]], "relaxed_in": "r²SCAN", "starting_structure": "a calculated one from the Alexandria database"}, "ground_state": {"method": "r²SCAN", "program": "dft", "energy_above_hull_meV_per_atom": 100, "magnetic_order": "none"}, "notes_on_the_results": {"notes": ["The mean ε₁ first rises through zero at 0.47 eV, but with an ε₂ of 39 that is too damped to count as a plasmon. The lowest zero that is sharp, or has little loss, is the plasmon at 13.92 eV.", "Up to 8 eV, the mean ε₂ of the transitions between bands has local peaks of 66 at 1.0 eV, 19 at 3.4 eV and 6.4 at 7.0 eV. It is already over 1 at 0.3 eV, the lowest energy that is looked at, so no onset is given. A clear window, in which it stays under 1 just above the plasmon, is looked for only where the plasmon lies under 5 eV.", "Between 0.5 and 5 eV, a small sphere of it in water absorbs with its most prominent peak at 2.72 eV, where its cross-section for each volume is 18 μm² per μm³ and ε is 3.1 + 13i. By 5 eV that cross-section has risen further, to 66. The sphere's plasmon needs ε₁ near −3.5 and a small ε₂."]}, "run_times": {"this_property": ["r²SCAN single point with independent-particle optics (4 atoms, 1,024 k-points, 58 bands, k·p interpolation between the k-points): 36 s on 4 vCPUs (Intel Xeon)."]}}